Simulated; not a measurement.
{"series": "adsorption of a growth species, as the crystal changes (reaction: P₂(g) → P₂*; face: (110); cover: none)", "what_changes": "the crystal", "about": "These values are gathered from the members' own records, and the series may have further members that aren't given here. A pair of members is compared in the methods that have both. The methods disagree on it if two put it in opposite orders, each by more than any stated margin, and it's otherwise too close to tell if one is within that margin. Signs are counted likewise. A percentage is null where the mean size is within the margin. Agreement between methods doesn't show that they're right.", "quantities": [{"quantity": "the adsorption energy, in eV", "methods_and_checks": ["Plane-wave PAW DFT on slabs in the DFT code, with no zero-point terms. A learned potential proposed the structures, r²SCAN+rVV10 converged them, and any other method is a single point on those. This sort of step hasn't been checked against measurements. Where 17 of our saddles' energies from the gas were set against experiments, mostly for small molecules on silicon and metals, r²SCAN+rVV10 was off by 0.38 eV on average (70% of their mean size), and too low in 16. On the same structures the error was 0.30 eV (55%) in rev-vdW-DF2, 0.28 eV (51%) in RPBE. RPBE has no dispersion term, so can put a state that dispersion binds, as it does a large adsorbed molecule, far too high. The methods' agreement is therefore also counted without it."], "members": [{"member": "AlSb", "note": "Its own record lists a doubt.", "r²SCAN+rVV10": -1.36, "HSE06-D3(BJ)": -1.7, "rev-vdW-DF2": -1.27, "RPBE": -0.57, "ωB97M-V": -0.84}, {"member": "GaAs", "r²SCAN+rVV10": -1.05, "HSE06-D3(BJ)": -1.29, "rev-vdW-DF2": -0.92, "RPBE": -0.35, "ωB97M-V": -0.62}, {"member": "GaSb", "note": "Its own record lists a doubt.", "r²SCAN+rVV10": -1.26, "HSE06-D3(BJ)": -1.57, "rev-vdW-DF2": -1.17, "RPBE": -0.45}, {"member": "InAs", "r²SCAN+rVV10": -0.92, "HSE06-D3(BJ)": -1.13, "rev-vdW-DF2": -0.81, "RPBE": -0.29, "ωB97M-V": -0.48}, {"member": "InSb", "r²SCAN+rVV10": -1.06, "HSE06-D3(BJ)": -1.34, "rev-vdW-DF2": -0.97, "RPBE": -0.29, "ωB97M-V": -0.56}], "agreement": {"margin": 0.03, "all methods but RPBE": {"on_each_member's_sign": {"agree": 5, "disagree": 0}, "on_each_pair's_order": {"agree": 9, "disagree": 1}}, "all methods": {"on_each_member's_sign": {"agree": 5, "disagree": 0}, "on_each_pair's_order": {"agree": 8, "disagree": 1, "too_close_to_tell": 1}}, "HSE06-D3(BJ) against r²SCAN+rVV10": {"on_each_member's_sign": {"agree": 5, "disagree": 0}, "on_each_pair's_order": {"agree": 9, "disagree": 0, "too_close_to_tell": 1}, "mean_difference": -0.276, "mean_absolute_difference_as_percent_of_the_mean_size": 24.4, "mean_absolute_difference_in_changes_between_members_as_percent_of_their_mean_size": 30.3}, "rev-vdW-DF2 against r²SCAN+rVV10": {"on_each_member's_sign": {"agree": 5, "disagree": 0}, "on_each_pair's_order": {"agree": 9, "disagree": 0, "too_close_to_tell": 1}, "mean_difference": 0.102, "mean_absolute_difference_as_percent_of_the_mean_size": 9.0, "mean_absolute_difference_in_changes_between_members_as_percent_of_their_mean_size": 9.2}, "ωB97M-V against r²SCAN+rVV10": {"on_each_member's_sign": {"agree": 4, "disagree": 0}, "on_each_pair's_order": {"agree": 5, "disagree": 0, "too_close_to_tell": 1}, "mean_difference": 0.473, "mean_absolute_difference_as_percent_of_the_mean_size": 43.1, "mean_absolute_difference_in_changes_between_members_as_percent_of_their_mean_size": 24.8}, "RPBE against r²SCAN+rVV10": {"on_each_member's_sign": {"agree": 5, "disagree": 0}, "on_each_pair's_order": {"agree": 8, "disagree": 0, "too_close_to_tell": 2}, "mean_difference": 0.74, "mean_absolute_difference_as_percent_of_the_mean_size": 65.5, "mean_absolute_difference_in_changes_between_members_as_percent_of_their_mean_size": 41.3}}}]}